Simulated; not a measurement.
{"formula": "NiAg2Zn3", "space_group": "Cmmm", "property": "Bader charges", "method": {"name": "r²SCAN, with Bader's analysis of the density", "program": "our DFT code", "known_error": "In our tests on over 100 crystals, our DFT code's and VASP's mean charges of an element differed by 0.01 e in the median, and by about 0.3 e at most, in perchlorates, where our DFT code's match a calculation with all the electrons."}, "notes": ["Sites are numbered by element in the order of the structure's list, and are given only where an element's atoms differ by 0.05 e or more.", "A Bader charge is not an oxidation state: in a salt it's usually smaller, and in an alloy it also counts how the atoms share the space.", "Our own script averages the atoms' charges, and gives any maximum of the density on a bond between two like atoms of a non-metal or metalloid to those atoms.", "Electrons between the atoms, as in an electride, count as an atom's unless the density has a maximum there."], "structure": {"cell": {"a": 4.236, "b": 12.775, "c": 6.304}, "sites": [["Ni", "4i", 0, 0.3416, 0], ["Ag", "2a", 0, 0, 0], ["Ag", "2d", 0, 0, 0.5], ["Ag", "4j", 0, 0.3358, 0.5], ["Zn", "4l", 0, 0.5, 0.2355], ["Zn", "8n", 0, 0.1784, 0.2164]], "relaxed_in": "r²SCAN", "starting_structure": "a calculated one from the Alexandria database"}, "values": {"mean_charges_e": {"Ni": -0.29, "Ag": -0.26, "Zn": 0.27}, "charges_of_unlike_sites_e": {"Ag1": -0.3, "Ag2": -0.23, "Ag3": -0.26}, "mean_basin_volumes_Å3": {"Ni": 13.1, "Ag": 17.3, "Zn": 12.5}}, "ground_state": {"method": "r²SCAN", "program": "our DFT code", "energy_above_hull_meV_per_atom": 59, "magnetic_order": "none"}, "run_times": {"this_property": ["Our DFT code, r²SCAN single point with Bader charges (12 atoms, 480 k-points): 66 s on 4 vCPUs (Intel Xeon)."]}}